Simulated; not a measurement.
{"formula": "Ra2UO3N", "space_group": "Immm", "property": "magnetic ground state among collinear orders", "method": {"name": "r²SCAN", "program": "dft", "known_error": "On compounds of Ce, Yb and the actinides in our tests, it told rightly whether a magnet has a net moment or is an antiferromagnet in 29 of 41, and gave moments to 30 of 43 that have no magnetic order."}, "notes": ["The moments are spins alone, and a site's is that within a sphere whose radius is about 0.4 of its atom's shortest bond.", "The values with spin–orbit coupling rest on a further run, with no atom moved and the spins started along c. All the others leave it out. A small change in an actinide's spin doesn't show that the coupling matters little.", "Nearly all the compounds of Ra from which the hull is built are copies of like elements' compounds, so a missing competing phase is likelier than usual.", "A partly filled 5f shell has several states in r²SCAN, and a calculation can end in one that is up to 0.1 eV per atom above the lowest, with another gap and another ranking of the magnetic orders.", "The moments on uranium are the spins alone, without the orbital moment, which opposes the spin and is usually as large or larger. The real moments on uranium, and their order, may be quite different, or they may vanish.", "r²SCAN puts the filled 5f levels of uranium too high and the empty ones too low, so the real gap may be much wider than r²SCAN's, as it was by 1.5 to 2 eV in our tests of three dioxides.", "With spin–orbit coupling a gap in r²SCAN is usually too narrow, so it needn't be nearer the real one than the gap without."], "caution": "Some of these results are doubtful; see the notes after them.", "values": {"magnetic_order": "antiferromagnetic", "kind_of_order_is_decided_in_this_method": true, "net_moment_μB_per_formula_unit": 0.0, "site_moments_μB": {"U": [0.95, -0.95]}, "with_spin_orbit": {"sizes_of_spin_moments_μB": {"U": 0.88}}, "without_it_on_the_same_k_points": {"sizes_of_spin_moments_μB": {"U": 0.95}}, "list_of_orders": [{"order": "the ground state's order (spins opposed in all of the U–U pairs at 4.34 Å, all at 4.47 Å and half at 7.67 Å)", "energy_meV_per_magnetic_atom": -19.2}, {"order": "spins opposed in all of the U–U pairs at 4.34 Å, none at 4.47 Å and half at 7.67 Å", "energy_meV_per_magnetic_atom": -17.0}, {"order": "spins opposed in none of the U–U pairs at 4.34 Å, all at 4.47 Å and half at 7.67 Å", "energy_meV_per_magnetic_atom": -2.0}, {"order": "parallel spins", "energy_meV_per_magnetic_atom": 0}]}, "structure": {"cell": {"a": 4.341, "b": 4.466, "c": 14.029}, "sites": [["Ra", "4i", 0, 0, 0.353], ["U", "2a", 0, 0, 0], ["O", "2d", 0.5, 0, 0.5], ["O", "4i", 0, 0, 0.1563], ["N", "2b", 0, 0.5, 0.5]], "relaxed_in": "r²SCAN", "starting_structure": "a guess, made by putting other elements into another crystal's structure, with its cell estimated from like compounds, by learned potentials and a fit to DFT's volumes"}, "ground_state": {"method": "r²SCAN", "program": "dft", "energy_above_hull_meV_per_atom": 0}, "notes_on_the_results": {"notes": ["By their coarse meshes of k-points, the list's energies can be several meV off.", "One compound that might be among its lowest competing phases, Ra₁₇U₁₁O₄₂ (structure by analogy, space group P-1, with 70 atoms in its primitive cell), went uncalculated, so the energy above the hull may be too low.", "Spins are opposed in all of the U–U pairs at 4.34 Å and in all at 4.47 Å. The spins form alternating (110) layers, 3.1 Å apart. The pairs that O or N bridges at over 140° are U–N–U at 4.34 Å (180°), all opposed; and U–O–U at 4.47 Å (180°), all opposed.", "This is the lowest state found from six collinear starts. The list's distances and energies, per U, are from rougher runs with fewer k-points, on the structure relaxed from parallel spins. With the full k-points, and relaxed only where that promised a gain, this state lies 19.2 meV per U below parallel spins. Relaxing this order promised next to no gain, so its structure is the one to which the parallel start relaxed. The list leaves out further states, from +0.1 up."]}}